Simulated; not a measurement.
{"formula": "Na2SnSe3", "space_group": "C2/m", "property": "relaxed structure and formation energy", "method": {"name": "r²SCAN+rVV10", "program": "dft"}, "notes": ["A learned potential took the relaxation's first steps, and DFT finished it. No distortion of lower symmetry was looked for, except any that an order of spins or orbitals brings, so the crystal may be unstable against one.", "The values with spin–orbit coupling rest on a further run, with no atom moved. All the others leave it out.", "The hull is built from a list of measured and predicted phases of these elements, in the same method. Most of those were relaxed by a learned potential and then loosely by DFT, which in a few left the potential's cell as it was.", "A label such as Na1 counts that element's sites, in the structure's order.", "The formation energy is relative to bcc Na, grey Sn and trigonal Se.", "The gap in r²SCAN+rVV10 is typically 20 to 30% too narrow, by our tests."], "caution": "Some of these results are doubtful; see the notes after them.", "values": {"formation_energy_eV_per_atom": -0.949, "energy_above_hull_meV_per_atom": 0, "cohesive_energy_eV_per_atom": 3.26, "band_gap_eV": 1.23, "gap_is_direct": false, "least_direct_gap_eV": 1.37, "density_g_per_cm3": 4.62, "volume_Å3_per_atom": 24.06, "magnetic_order": "none", "formation_energy_with_spin_orbit_eV_per_atom": -0.946, "band_gap_with_spin_orbit_eV": 1.21, "least_direct_gap_with_spin_orbit_eV": 1.27, "dimensions_of_bonding": 3, "is_polar": false, "nearest_neighbours_Å": {"Sn–Se": 2.71, "Na–Se": 2.87}, "neighbours": {"Na1": "6 Se (2 at 2.87 and 4 at 3.07 Å) [NaSe₆ octahedron, angles 81 to 99°]", "Na2": "6 Se (2 at 2.94 and 4 at 2.95 Å) [NaSe₆ octahedron, angles 85 to 95°]", "Na3": "6 Se (2 at 2.91, 2 at 3.01 and 2 at 3.08 Å) [NaSe₆ octahedron, angles 80 to 101°]", "Sn": "6 Se (4 at 2.71 and 2 at 2.73 Å) [SnSe₆ octahedron, angles 84 to 95°]", "Se1": "2 Sn at 2.73 Å and 4 Na (1 at 2.87, 1 at 2.94 and 2 at 3.01 Å)", "Se2": "2 Sn at 2.71 Å and 4 Na at 2.91 to 3.08 Å"}, "shortest_distances_of_other_pairs_Å": {"Na–Na": 3.81, "Sn–Sn": 4.0}, "lowest_mixture_of_other_formulas": [{"formula": "Na4SnSe4", "space_group": "P-42_1c", "share_of_atoms": 0.75, "formation_energy_eV_per_atom": -1.085, "structure_is_from": "the Materials Project"}, {"formula": "SnSe2", "space_group": "P-3m1", "share_of_atoms": 0.25, "formation_energy_eV_per_atom": -0.443, "structure_is_from": "the Materials Project"}], "energy_above_that_mixture_meV_per_atom": -24}, "measured": ["Measured on Na2SnSe3 (orthorhombic): density 3.86 g/cm³ (single crystal, calculated from X-ray cell).", "Measured on Na2SnSe3 (monoclinic): density 3.92 g/cm³ (experimental density)."], "structure": {"cell": {"a": 6.952, "b": 12.053, "c": 7.275, "beta": 108.67}, "sites": [["Na", "2a", 0, 0, 0], ["Na", "2d", 0, 0.5, 0.5], ["Na", "4g", 0, 0.3419, 0], ["Sn", "4h", 0, 0.1681, 0.5], ["Se", "4i", 0.2156, 0, 0.7238], ["Se", "8j", 0.2433, 0.1803, 0.2742]], "relaxed_in": "r²SCAN+rVV10", "before_relaxation": {"source": "a calculated one from the Alexandria database", "space_group": "C2/m", "cell": {"a": 7.055, "b": 12.249, "c": 7.435, "beta": 108.61}, "sites": [["Na", "2a", 0, 0, 0], ["Na", "2d", 0, 0.5, 0.5], ["Na", "4g", 0, 0.3408, 0], ["Sn", "4h", 0, 0.1679, 0.5], ["Se", "4i", 0.213, 0, 0.7228], ["Se", "8j", 0.2428, 0.1814, 0.2762]]}}, "notes_on_the_results": {"notes": ["Through their 6 Se, Na1 and Na3 each share edges with 8 Na and 4 Sn, and corners with 2 Na (Na–Se–Na 170 to 171°) and 4 Sn. Through its 6 Se, Na2 shares edges with 6 Na and 6 Sn, and corners with 6 Na (Na–Se–Na 170 to 171°). Through its 6 Se, Sn shares edges with 9 Na and 3 Sn, and corners with 6 Na.", "Another structure of this formula, one built by analogy with a form of Li₂SnS₃, in space group C2/c, is level with the crystal, and has nearly the same volume.", "Another structure of this formula, one from the Materials Project in space group P2_1/c, lies 28 meV per atom above the crystal.", "No moments survive from a start with parallel spins.", "The band gap is indirect, from a point near k = (0.22, 0, 0.22) to Γ. The least direct gap lies at Γ. Here k is in the reciprocal axes of the conventional cell."], "on_the_method": {"known_error": "On compounds with a large volume per atom in our tests, it missed measured formation enthalpies by 0.06 eV per atom and volumes by 1.7% on average. Its competing phases and elements may have used any of our builds. Put on one zero, their energies agreed within 0.13 meV per atom in nine of ten, but about one magnetic run in fifty ended in another state."}}, "run_times": {"relaxation_and_ground_state": ["The learned potential PET-MAD, first guess at the structure, which DFT may not use (12 atoms): 9 s on 4 vCPUs (Intel Xeon).", "r²SCAN+rVV10 single point, 2 runs (12 atoms): 15 s (3×3×3 k-mesh) and 27 s (36 k-points, spin-polarised) on 4 vCPUs (Intel Xeon).", "r²SCAN+rVV10 single point (12 atoms, 135 k-points): 5 s on 16 vCPUs (AMD EPYC).", "r²SCAN+rVV10 relaxation (12 atoms, 36 k-points, 5 steps): 12 s on 16 vCPUs (Intel Xeon).", "r²SCAN+rVV10 single point with band energies, 2 runs (12 atoms, 36 k-points): 9 s (bands at 31 k-points) and 16 s (bands at 79 k-points) on 16 vCPUs (Intel Xeon).", "r²SCAN+rVV10 single point with band energies (12 atoms, 36 k-points, bands at 15 k-points): 21 s on 4 vCPUs (Intel Xeon).", "r²SCAN+rVV10+SOC single point with band energies (12 atoms, 3×3×3 k-mesh, bands at 11 k-points): 7 s on 16 vCPUs (AMD EPYC).", "Together these used 18 vCPU-minutes."]}}